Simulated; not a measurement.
{"material": "a (001) superlattice of rutile TiO₂ and GeO₂, with 2 and 2 planes of cations in turn, stress-free", "wanted": "its energy against competing phases", "series": ["a (001) superlattice of rutile TiO₂ and another oxide, with 2 and 2 planes of cations in turn, stress-free: that oxide changes", "a (hkl) superlattice of rutile TiO₂ and GeO₂, with 2 and 2 planes of cations in turn, stress-free: the layers' plane changes", "a (001) superlattice of rutile TiO₂ and GeO₂, stress-free: the number of planes of each changes"], "method": "Plane-wave PAW DFT in VASP 6.6.1 (a patched build, r10), at 0 K and without spin, in a neutral periodic cell, Ti₂Ge₂O₈. It has a cutoff of 600 eV, mostly the GW potentials, a correction for Pulay stress, and 24 k-points, moved a quarter of a step off Γ. The learned potential PET-MAD searched for distortions from 34 shaken starts, and PBEsol relaxed its lowest minimum. Each functional relaxed the atoms and the lattice itself, and went on downhill wherever a vibration at Γ was unstable, alone or with a strain, whose stiffness was taken from the learned potential. So only distortions with this cell's period were tried. Each other phase has its own search and relaxations, in a cell and on a k-mesh of its own. HSE06's energies are for the r²SCAN+rVV10 structures, as PBEsol's on a fine k-mesh plus the hybrid's change from it on a coarse one.", "definitions": "A formula unit is that of the undoped host, TiO₂, with its share of any added or missing atoms. Energies have no zero-point or thermal part, and no surfaces. A cell's framework is the bonds of the cations on Ti's sites, up to 1.3 times each one's mean length. The cell counts as its phase while it keeps most of the ideal framework's bonds, gains few others, and keeps roughly its shape, so it may be tilted, distorted, or rebuilt around a dopant. Coordinations are Hoppe's effective ones. Other compounds of these elements, which weren't tried, may lie lower.", "known_errors": ["Against measurements, where the first method is judged by marks that were set beforehand.", "The enthalpy from undoped rutile to anatase, brookite and α-PbO₂-type TiO₂, in r²SCAN+rVV10, PBEsol, the LDA and HSE06: 3 changes are off by 169%, 287%, 240% and 305% of their mean size (mark 50%); the sign is right in 0, 0, 0 and 0 of 3 (mark 100%). That misses.", "No superlattice has a check against measurements.", "No energy of splitting has a check against measurements.", "In four cases, finer k-meshes moved these energies by up to 1.5 meV per formula unit (6% of that difference), and HSE06's by up to 4 meV (1% of that one).", "The learned potential slightly favours polar forms. Of the first 135 cells that were searched again from another seed, two ended lower, by 1 and 4 meV per formula unit. "], "a_formula_unit_could_split_into": {"rutile TiO₂": 0.5, "rutile GeO₂": 0.5}, "its energy over the compounds into which it could split, in meV per formula unit": {"r²SCAN+rVV10": 123.4, "PBEsol": 123.2, "LDA": 131.1, "HSE06": 124.7, "methods_agree_on_the_sign": "yes"}, "each_phase_in_r²SCAN+rVV10": {"rutile": {"space_group": "P-42_1m", "a_b_c_A": [4.482, 4.482, 2.935], "volume_per_formula_unit_A3": 29.48, "mean_bond_A_and_coordination": {"Ti": [1.951, 6.0], "Ge": [1.897, 6.0]}, "framework's_bonds": {"ideal": 24, "lost": 0, "new": 0}, "largest_shift_from_an_ideal_site_A": 0.05, "HSE06_gap_eV": 3.29}, "rutile TiO₂": {"space_group": "P4_2/mnm", "a_b_c_A": [4.584, 4.584, 2.951], "volume_per_formula_unit_A3": 31.0, "mean_bond_A_and_coordination": {"Ti": [1.954, 6.0]}, "framework's_bonds": {"ideal": 48, "lost": 0, "new": 0}, "largest_shift_from_an_ideal_site_A": 0.0, "HSE06_gap_eV": 3.4}, "rutile GeO₂": {"space_group": "P4_2/mnm", "a_b_c_A": [4.404, 4.404, 2.875], "volume_per_formula_unit_A3": 27.87, "mean_bond_A_and_coordination": {"Ge": [1.887, 6.0]}, "framework's_bonds": {"ideal": 48, "lost": 0, "new": 0}, "largest_shift_from_an_ideal_site_A": 0.0, "HSE06_gap_eV": 3.77}}, "run_times": ["a search with the learned potential PET-MAD, 3 runs (12 to 24 atoms): 33 to 63 s each on 16 vCPUs (AMD EPYC).", "PBEsol relaxation in VASP, 8 runs (12 to 24 atoms): 47 to 577 s each on 16 vCPUs (AMD EPYC, Intel Xeon).", "PBEsol forces on displaced atoms in VASP, 10 runs (12 to 24 atoms): 484 to 931 s each on 16 vCPUs (AMD EPYC, Intel Xeon).", "r²SCAN+rVV10 relaxation in VASP, 5 runs (12 to 24 atoms): 721 to 1,492 s each on 16 vCPUs (AMD EPYC, Intel Xeon).", "PBEsol permittivity and Born charges by perturbation theory in VASP, 4 runs (12 to 24 atoms): 504 to 1,226 s each on 16 vCPUs (AMD EPYC).", "r²SCAN+rVV10 forces on displaced atoms in VASP, 5 runs (12 to 24 atoms): 521 to 924 s each on 16 vCPUs (AMD EPYC, Intel Xeon).", "r²SCAN+rVV10 forces on a crystal that slides across the grid in VASP, 3 runs (12 to 24 atoms): 154 to 209 s each on 16 vCPUs (Intel Xeon).", "r²SCAN+rVV10 relaxation under constant forces in VASP (12 atoms): 308 s on 16 vCPUs (AMD EPYC).", "r²SCAN+rVV10 levels on a fine mesh in VASP (12 atoms): 221 s on 16 vCPUs (Intel Xeon).", "PBEsol relaxation under constant forces in VASP (12 atoms): 66 s on 16 vCPUs (AMD EPYC).", "PBEsol levels on a fine mesh in VASP, 4 runs (12 to 24 atoms): 126 to 295 s each on 16 vCPUs (AMD EPYC, Intel Xeon).", "LDA relaxation in VASP, 3 runs (12 to 24 atoms): 188 to 877 s each on 16 vCPUs (AMD EPYC).", "LDA forces on displaced atoms in VASP, 3 runs (12 to 24 atoms): 202 to 407 s each on 16 vCPUs (AMD EPYC, Intel Xeon).", "LDA permittivity and Born charges by perturbation theory in VASP (12 atoms): 296 s on 16 vCPUs (AMD EPYC).", "LDA relaxation under constant forces in VASP (12 atoms): 68 s on 16 vCPUs (AMD EPYC).", "LDA levels on a fine mesh in VASP (12 atoms): 172 s on 16 vCPUs (AMD EPYC).", "HSE06 single point in VASP, 3 runs (12 to 24 atoms): 457 to 667 s each on 32 vCPUs (AMD EPYC, Intel Xeon).", "dielectric-dependent hybrid single point in VASP (12 atoms): 351 s on 32 vCPUs (AMD EPYC)."]}